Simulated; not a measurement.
{"formula": "BaSb2Xe5F22", "space_group": "Fmmm", "property": "effective masses", "method": {"name": "r²SCAN without spin–orbit coupling or phonons, as the bare bands' conductivity masses, averaged over each edge's carriers at 300 K", "program": "The DFT code and BoltzTraP2 26.3.1", "known_error": "We have no test on bands as narrow as its holes', whose masses depend strongly on the functional, and whose real carriers often hop as small polarons, while in our tests the electrons' masses of 12 semiconductors were 8% off HSE06's."}, "notes": ["A carrier's mass is the harmonic mean over directions.", "The distance to the next band is the least at one k-point, among the states within 0.1 eV of the edge.", "Spin–orbit coupling on its heavy atoms can change the masses markedly.", "Values are capped at 50 mₑ. A heavier mass is only rough, and the interpolation's noise can make it far too light.", "Coordinates of k are in the reciprocal axes of the conventional cell.", "The remaining notes are on the crystal's structure and ground state.", "The gap of a halide in r²SCAN is typically 25 to 35% too narrow, by our tests."], "values": {"electron_mass_mₑ": 1.6, "electron_masses_by_direction_mₑ": {"along b": 1.3, "along c": 1.4, "along a": 2.3}, "electron_density_of_states_mass_mₑ": 1.4, "effective_density_of_conduction_states_at_300_K_per_cm3": 4.3e+19, "conduction_bottom_at": "zone-boundary point k = (0, 1, 0)", "distance_to_the_next_conduction_band_eV": 0.28, "hole_mass_mₑ": 4.6, "hole_masses_by_direction_mₑ": {"along a": 3.1, "along b": 3.1, "along c": "over 50"}, "hole_density_of_states_mass_mₑ": 5.5, "effective_density_of_valence_states_at_300_K_per_cm3": 3.3e+20, "valence_top_at": "Γ", "distance_to_the_next_valence_band_eV": 0.11}, "structure": {"cell": {"a": 12.271, "b": 13.779, "c": 13.706}, "sites": [["Ba", "4a", 0, 0, 0], ["Sb", "8d", 0.25, 0, 0.25], ["Xe", "4b", 0, 0, 0.5], ["Xe", "8c", 0, 0.25, 0.25], ["Xe", "8e", 0.25, 0.25, 0], ["F", "8h", 0, 0.3544, 0], ["F", "16m", 0, 0.1787, 0.1215], ["F", "16n", 0.1227, 0, 0.1704], ["F", "16o", 0.1838, 0.1162, 0], ["F", "32p", 0.1857, 0.0971, 0.3284]], "relaxed_in": "r²SCAN", "starting_structure": "a measured one from the Crystallography Open Database"}, "ground_state": {"method": "r²SCAN", "program": "dft", "energy_above_hull_meV_per_atom": 0, "magnetic_order": "none"}, "notes_on_the_results": {"notes": ["Holes, whose edge lies at Γ: 3.11 mₑ along a, 3.12 along b and 180 along c, with a harmonic mean of 4.63. Their density-of-states mass, with all bands and valleys, is 5.54 mₑ. At the edge's own wavevector, the next band lies 0.21 eV lower. Among the states within 0.1 eV of the edge, that vertical distance falls to about 0.11 eV."]}, "run_times": {"this_property": ["r²SCAN single point with band energies, 5 runs (30 atoms, 16 k-points): from 11 s (bands at 24 k-points) to 60 s (bands at 320 k-points) on 16 vCPUs (AMD EPYC), summing to 3.2 min.", "r²SCAN single point with band energies (30 atoms, 16 k-points, bands at 1 k-point): 20 s on 4 vCPUs (AMD EPYC).", "BoltzTraP2, band interpolation and Boltzmann transport (30 atoms, 10 bands, 157 irreducible k-points): 6 s on 4 vCPUs (AMD EPYC).", "Together these used 53 vCPU-minutes."]}}